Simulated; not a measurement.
{"formula": "ErCuS2", "space_group": "Pnma", "property": "point defect", "of": {"defect": "interstitial H"}, "method": {"name": "r²SCAN supercell at one k-point, searched from several starting structures in PBEsol, corrected for its size, and set against HSE06's band edges", "program": "VASP 6.6.1, with our DFT code for the band edges and the permittivity, and pydefect 0.10.1 for the correction", "known_error": "Hydrogen's levels were 0.07 eV from measured ones on average in eight semiconductors; formation energies were 0.5 eV off for Schottky and Frenkel pairs, nearly all in halides, and a like calculation of neutral oxygen vacancies was 0.8 eV off."}, "notes": ["Charges from +1 to −3 were calculated, in a supercell of 64 atoms whose images lie 10.0 Å apart. There, at one mean-value k-point, away from Γ, VASP relaxed 19 defect structures with PBEsol, and then, with r²SCAN, the best at each charge that the defect held. A relaxation stops, often at its first step in the second functional, once it is predicted to gain under 4 meV more in the first or 8 meV in the second, and that gain is counted. One that runs out of steps may have up to 50 meV left. The size correction (after Kumagai and Oba) uses a static permittivity of 13.3 to 16.1 by axis.", "Aligned by the mean electrostatic potential, HSE06's valence-band top lies 0.63 eV below r²SCAN's, and its conduction-band bottom 0.10 eV above r²SCAN's, whose gap is 1.93 eV with the supercell's settings. The 4f electrons of Er are held in the core, so any band edge, level or trapping that they would bring is left out. Unless it is said below, a deep level stays put while those edges move, so its depth changes by that edge's shift.", "H₂ is taken as no richer than at 1000 K and 1 bar, and all else is at 0 K. Steam and hydrogen's other gaseous compounds are counted only as solids at 0 K, so in a crystal that hydrogen reduces easily the true formation energy is higher.", "Only its likeliest places were calculated, so a lower one may have been missed. Only the nearest neighbours are listed, so longer bonds may be left out. HSE06 often makes so wide a gap too narrow, by a few tenths of an eV or, in the widest, by over 2 eV, so levels may lie further from one edge or both than is given, and one just inside the true gap may be missed. The edges' error also passes into the formation energies of charged states, and of those with a shallow or localised carrier.", "The remaining notes are on the crystal's structure and ground state.", "Er is calculated as trivalent, with its 4f electrons held in the core, so their moment and levels are left out. Its PAW file is pslibrary's, regenerated with an added f projector that was set by agreement with VASP.", "r²SCAN puts Cu's and Ag's filled d levels too high, so such a compound's gap is typically 0.6 to 1.1 eV too narrow, and can close."], "caution": "Some of these results are doubtful; see the notes after them.", "structure": {"cell": {"a": 13.278, "b": 3.911, "c": 6.214}, "sites": [["Er", "4c", 0.1341, 0.25, 0.0003], ["Cu", "4c", 0.4556, 0.25, 0.1215], ["S", "4c", 0.2956, 0.25, 0.2595], ["S", "4c", 0.4603, 0.25, 0.744]], "relaxed_in": "r²SCAN", "starting_structure": "a measured one from the Crystallography Open Database"}, "values": {"host_band_gap_eV": 2.66, "stable_charges": [1, -1], "transition_levels": [{"charges": "+1/-1", "above_valence_band_eV": 1.62, "below_conduction_band_eV": 1.04}], "formation_energy_with_fermi_level_at_valence_band_top_eV": {"+1": 0.39, "0": 2.45, "-1": 3.63, "-2": 6.78}, "formation_energy_with_fermi_level_in_mid_gap_eV": 1.72, "growth_for_these_energies": {"favours_the_defect": "most", "chemical_potentials_from_elements_at_0_K_eV": {"H": -0.71}, "in_equilibrium_with": ["H₂ gas at 1000 K and 1 bar"]}, "capture_of_a_carrier": {"charge_before": 0, "captures": "electron", "zero_phonon_line_eV": 1.48, "relaxation_energy_eV": 0.45, "mean_phonon_energy_meV": 71, "huang_rhys_factor": null, "classical_barrier_to_nonradiative_capture_eV": 0.59, "emission_peak_if_radiative_eV": 1.03, "emission_width_at_300_K_eV": 0.45}}, "ground_state": {"method": "r²SCAN", "program": "our DFT code", "energy_above_hull_meV_per_atom": 0, "magnetic_order_without_4f_moments": "none"}, "notes_on_the_results": {"notes": ["The level (+1/−1) takes more than one electron at once (negative U), and there the charge 0 lies 0.44 eV higher.", "At a charge of +1, it has 1 S at 1.38 Å, and one Cu atom has moved 0.8 Å away from it. At a charge of −1, it has 1 Cu at 1.91 Å and 3 Er at 2.13 to 2.20 Å.", "At a charge of 0 the defect can capture an electron from the conduction-band bottom, which frees 1.48 eV. The atoms then move, by 3.7 amu^½ Å in mass-weighted distance, and give 0.45 eV to phonons, so the emission peaks at 1.03 eV. Of that relaxation, 0.12 eV is the correction for the cell's size, mostly for the ions' polarisation beyond it. The motion and its forces are only those within the cell. By the forces that set off that motion, the phonons' mean energy is 71 meV, and so the Huang–Rhys factor is 6.3. That makes the band 0.42 eV wide at half its height in the cold, and 0.45 eV at 300 K. The two states' parabolas cross 0.59 eV up, which is the classical barrier to capture without light. Any error in HSE06's gap passes into these energies. This capture is at the level (0/−1), 1.18 eV above the valence-band top and 1.48 eV below the conduction-band bottom. That isn't among the levels above, since the state at a charge of 0 misses being stable by 0.44 eV where it comes nearest. In that state, with one unpaired electron, it has 1 Cu at 1.61 Å and 3 Er at 2.24 to 2.36 Å. Stiff modes rule the phonons' mean energy, and far softer ones the atoms' motion, so that Huang–Rhys factor can't be trusted. In our tests in GaN, this method's emission peaks were 0.15 to 0.9 eV too low.", "With the Fermi level at the valence-band top, the formation energy is 10.01 eV at a charge of −3. By these runs that charge is never stable, and in a larger cell the defect may not keep it."]}, "run_times": {"this_property": ["Our DFT code, r²SCAN single point (16 atoms, 30 k-points): 10 s on 4 vCPUs (AMD EPYC).", "Our DFT code, HSE06 single point with band energies (16 atoms, 30 k-points, bands at 4 k-points): 2.3 min on 16 vCPUs (AMD EPYC).", "Our DFT code, r²SCAN single point with band energies (16 atoms, 64 k-points, bands at 4 k-points): 19 s on 4 vCPUs (AMD EPYC).", "Our DFT code, r²SCAN DFPT Γ-point phonons, permittivity and Born charges with their ground state (16 atoms, 48 k-points, 384-point k-mesh for the field's response in a reduced basis): 8.5 min on 16 vCPUs (AMD EPYC).", "pydefect, finite-size charge corrections, 24 runs: 1 to 3 s each on 4 vCPUs, summing to 44 s.", "Its runs, timed or not, include those on the perfect crystal, and any on an element, but not those behind its hull of competing phases."]}}